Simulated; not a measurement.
{"formula": "Tl2Ba2CaCu2O8", "space_group": "I4/mmm", "property": "relaxed structure and ground state", "method": {"name": "LAK", "program": "VASP 6.6.1", "in_general": "The crystal is relaxed with density functional theory in VASP, a plane-wave PAW code, using LAK, a meta-GGA functional, with spin. DFT starts from a learned potential's guess (PET-MAD or PET-OMat) where that lies near the starting structure, and from the starting structure too where the guess goes far. A few collinear magnetic orders are tried wherever a moment survives, and the relaxation keeps the starting symmetry unless such an order lowers it. All this is at 0 K, for perfectly ordered crystals, without zero-point energy, spin–orbit coupling, a Hubbard U or long-range dispersion forces. VASP gives the energies, forces and stresses, and our own optimiser moves the atoms and the cell, with the stress corrected for the finite cutoff.", "caveats": ["The ground state's runs didn't search the filling of the open d or f shell, so a state of lower energy, perhaps with a gap, may have been missed."]}, "structure": {"cell": {"a": 3.907, "c": 30.265}, "sites": [["Tl", "4e", 0, 0, 0.2879], ["Ba", "4e", 0, 0, 0.1162], ["Ca", "2a", 0, 0, 0], ["Cu", "4e", 0, 0, 0.4492], ["O", "4e", 0, 0, 0.2199], ["O", "4e", 0, 0, 0.3543], ["O", "8g", 0, 0.5, 0.0518]], "relaxed_in": "LAK", "starting_structure": "a calculated one from the Materials Project", "before_relaxation": {"space_group": "I4/mmm", "cell": {"a": 3.889, "c": 30.404}, "sites": [["Tl", "4e", 0, 0, 0.2877], ["Ba", "4e", 0, 0, 0.1172], ["Ca", "2a", 0, 0, 0], ["Cu", "4e", 0, 0, 0.4494], ["O", "4e", 0, 0, 0.2193], ["O", "4e", 0, 0, 0.3544], ["O", "8g", 0, 0.5, 0.0521]]}}, "values": {"volume_Å3_per_atom": 15.4, "density_g_per_cm3": 7.03, "formation_energy_eV_per_atom": -1.728, "band_gap_eV": 0.0, "magnetic_order": "antiferromagnetic", "net_spin_moment_μB_per_formula_unit": 0.0, "largest_atomic_spin_moment_μB": 0.54}, "notes_on_the_results": {"notes": ["Relaxed Tl₂Ba₂CaCu₂O₈: space group I4/mmm, 15 atoms in the primitive cell, 15.40 Å³ per atom, 7.03 g/cm³", "Neighbours: Tl has 6 O (1 at 2.01, 1 at 2.06 and 4 at 2.77 Å, the nearest two 180° apart). Ba has 9 O (4 at 2.76, 4 at 2.90 and 1 at 3.14 Å). Ca has 8 O at 2.51 Å [CaO₈ cube]. Cu has 5 O (4 at 1.95 and 1 at 2.87 Å) [CuO₄ square]. O1 has 5 Tl (1 at 2.06 and 4 at 2.77 Å) and 1 Ba at 3.14 Å. O2 has 1 Tl at 2.01 Å, 1 Cu at 2.87 Å and 4 Ba at 2.90 Å. O3 has 2 Cu at 1.95 Å (178° apart), 2 Ca at 2.51 Å and 2 Ba at 2.76 Å. The shortest Cu–Cu distance is 3.08 Å, Ca–Cu 3.16 Å, Ba–Cu 3.40 Å, Ba–Ca 3.52 Å, Tl–Tl 3.59 Å, Ba–Ba 3.91 Å and Ca–Ca 3.91 Å.", "Formation energy: −1.728 eV per atom, from hcp Tl (space group P6_3/mmc), bcc Ba (space group Im-3m), fcc Ca (space group Fm-3m), fcc Cu (space group Fm-3m) and O₂ molecules.", "Magnetism: antiferromagnetic, with no net moment. Spins are opposed in all of the Cu–Cu pairs at 3.08 Å and in all at 3.91 Å. The pairs that O bridges at over 140° are Cu–O–Cu at 3.91 Å (178°), all opposed. The moments within atomic spheres, whose radii are about 0.4 of each atom's shortest bond and so grow with it, are Cu ±0.54 μB.", "This is the lowest state found from nine collinear starts. On the structure relaxed from parallel spins, rougher runs with fewer k-points give the states these energies in meV per Cu, by the share of Cu–Cu pairs that are opposed: this order (all at 3.09 Å, all at 3.89 Å and half at 12.40 Å), −108; none at 3.09 Å, all at 3.89 Å and half at 12.40 Å, −105; none at 3.09 Å, none at 3.89 Å and all at 12.40 Å (0.2 μB on Cu), −9.0; all at 3.09 Å, none at 3.89 Å and all at 12.40 Å (0.2 μB on Cu), −8.6; no moments, 0. With the full k-points, and relaxed only where that promised a gain, this state lies 94 meV per Cu below parallel spins. The list leaves out further states, from −7.8 up.", "Band gap (LAK): none, as the valence and conduction bands overlap, by at least 0.07 eV. The density of states at the Fermi level, averaged over about 0.1 eV, is 0.07 per eV per atom."]}, "run_times": {"this_calculation": ["VASP, LAK single point, 8 runs (15 atoms): from 4.5 min (81 k-points, light settings) to 10 min (81 k-points, spin-polarised, light settings) on 4 vCPUs (AMD EPYC), summing to 56 min.", "VASP, LAK single point, 8 runs (spin-polarised): from 5.3 min (15 atoms, 200 k-points) to 27 min (30 atoms, 100 k-points, light settings) on 16 vCPUs (AMD EPYC), summing to 2.4 h.", "The learned potential PET-OMat, finite-difference Hessian to precondition DFT's relaxation, 3 runs: from 9 s to 13 s (both of those: 15 atoms) on 4 vCPUs (AMD EPYC), summing to 33 s.", "VASP, LAK relaxation, 3 runs (spin-polarised, 5 steps): from 11 min (15 atoms, 121 k-points) to 61 min (30 atoms, 42 k-points) on 16 vCPUs (AMD EPYC), summing to 92 min.", "VASP, LAK single point with band energies (30 atoms, 100 k-points, bands at 82 k-points, spin-polarised): 38 min on 32 vCPUs (AMD EPYC).", "Together these used 87 vCPU-hours."]}}